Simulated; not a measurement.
{"formula": "Na2Si2O5", "space_group": "Pbcn", "property": "Bader charges", "method": {"name": "r²SCAN, with Bader's analysis of the density", "program": "our DFT code", "known_error": "In our tests on over 100 crystals, our DFT code's and VASP's mean charges of an element differed by 0.01 e in the median, and by about 0.3 e at most, in perchlorates, where our DFT code's match a calculation with all the electrons."}, "notes": ["A Bader charge is not an oxidation state: in a salt it's usually smaller, and in an alloy it also counts how the atoms share the space.", "Our own script averages the atoms' charges, and gives any maximum of the density on a bond between two like atoms of a non-metal or metalloid to those atoms.", "The remaining notes are on the crystal's structure and ground state.", "The gap in r²SCAN is typically 20 to 30% too narrow, by our tests."], "structure": {"cell": {"a": 6.4, "b": 4.878, "c": 15.451}, "sites": [["Na", "8d", 0.0984, 0.2371, 0.0595], ["Si", "8d", 0.1045, 0.2986, 0.8434], ["O", "4c", 0, 0.7608, 0.25], ["O", "8d", 0.0479, 0.2395, 0.5778], ["O", "8d", 0.1767, 0.3774, 0.3481]], "relaxed_in": "r²SCAN", "starting_structure": "a calculated one from the Materials Project"}, "values": {"mean_charges_e": {"Na": 0.88, "Si": 3.33, "O": -1.69}, "mean_basin_volumes_Å3": {"Na": 8.8, "Si": 2.8, "O": 19.1}}, "ground_state": {"method": "r²SCAN", "program": "our DFT code", "energy_above_hull_meV_per_atom": 0, "magnetic_order": "none"}, "run_times": {"this_property": ["Our DFT code, r²SCAN single point with Bader charges (36 atoms, 80 k-points): 17 s on 16 vCPUs (AMD EPYC)."]}}